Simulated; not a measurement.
{"formula": "Ba2Cd3Bi4", "space_group": "Cmce", "property": "orbital make-up of the electronic states", "method": {"name": "r²SCAN+rVV10, with Löwdin's projections of the states", "program": "our DFT code", "known_error": "In our tests on 61 crystals, our DFT code and VASP agreed within 0.05 eV on a centre and 1 point on a share nine times in ten, but another choice of orbitals often changes a share by 10 to 60% of itself, and typically moves a centre by 0.1 eV, or by 0.3 for an early metal's d and 0.7 for a metal's p."}, "notes": ["Our DFT code projects the states on free atoms' orbitals, made orthogonal by Löwdin's method, and our own script averages over energy, so counts and shares are approximate.", "A shell's centre is the mean energy of the middle 80% of its filled states, over all its element's atoms, and its marks are the means around their 10% and 90% points. Its count includes its share of the bonds, so a formally empty shell has one too.", "In our tests against measurement (in arXiv:1505.05245 and arXiv:2007.11150), r²SCAN put the d states of Zn and Cd 1.6 to 3.2 eV too high.", "Energies are from the Fermi level, and states are counted down to −17 eV. A shell may have gaps between its marks, so its centre is a mean and needn't be a level. Weight in a distant band can pull a mark far out, and the centre too.", "Densities of states are of both spins, and are converged to about 5%, except beside narrow peaks and in dips. Those at the Fermi level are averaged over about 0.1 eV, so beside a steep edge they take in its tail.", "The rest of the states lies in shells that aren't named, such as most elements' outer s, or in no orbital, as between the atoms. Most metals' empty p shells aren't projected on, so their neighbours' counts and shares take in part of that weight.", "The empty d shell of Ba is projected on for the shares, and not for the counts.", "The d shell of Ba is wide enough to take in part of the neighbours' states, so its weight at the Fermi level can be too high.", "These states are calculated without spin–orbit coupling, which would split Ba 5p and Bi 6p."], "structure": {"cell": {"a": 6.959, "b": 17.47, "c": 9.321}, "sites": [["Ba", "8f", 0, 0.1168, 0.4233], ["Cd", "4a", 0, 0, 0], ["Cd", "8e", 0.25, 0.2806, 0.25], ["Bi", "8e", 0.25, 0.4492, 0.25], ["Bi", "8f", 0, 0.1865, 0.0564]], "relaxed_in": "r²SCAN+rVV10", "starting_structure": "a calculated one from the Materials Project"}, "values": {"filled_shells": {"Ba 5p": {"electrons_per_atom": 6.0, "centre_eV": -13.78, "lower_mark_eV": -13.9, "upper_mark_eV": -13.4}, "Cd 4d": {"electrons_per_atom": 10.0, "centre_eV": -8.96, "lower_mark_eV": -9.3, "upper_mark_eV": -8.7}, "Bi 6s": {"electrons_per_atom": 1.9, "centre_eV": -10.59, "lower_mark_eV": -11.6, "upper_mark_eV": -7.0}, "Bi 6p": {"electrons_per_atom": 4.3, "centre_eV": -2.0, "lower_mark_eV": -4.8, "upper_mark_eV": -0.5}}, "states_at_the_fermi_level_per_eV_per_atom": 0.32, "mean_states_per_eV_per_atom_in_ranges_from_the_fermi_level": {"−1.5 to 0 eV": 0.62, "−0.3 to 0 eV": 0.46, "0 to 0.3 eV": 0.19, "0 to 1.5 eV": 0.22}, "shares_at_the_fermi_level_percent": {"Bi 6p": 78, "Ba 5d": 12, "Bi 6s": 2, "Cd 4d": 1, "the rest": 7}, "states_at_the_fermi_level_per_eV_per_atom_of_its_element": {"Ba 5d": 0.17, "Cd 4d": 0.011, "Bi 6s": 0.014, "Bi 6p": 0.56}}, "ground_state": {"method": "r²SCAN+rVV10", "program": "our DFT code", "energy_above_hull_meV_per_atom": 0, "magnetic_order": "none"}, "notes_on_the_results": {"notes": ["Within 1.5 eV of the Fermi level the density of states, per eV and atom and averaged over about 0.1 eV, is highest (0.82) at −1.15 eV. It stays above half of that from −2.88 to −0.08 eV, which reaches beyond those 1.5 eV. Within 1.5 eV of the Fermi level it is lowest (0.11) at +0.45 eV."]}, "run_times": {"this_property": ["Our DFT code, r²SCAN+rVV10 single point with density of states, 2 runs (18 atoms, 144 k-points, 700-point k-mesh for the density of states): 67 to 79 s each on 16 vCPUs (AMD EPYC).", "Of these, the runs added for the analysis of the shells (methods run: r²SCAN+rVV10) used 18 vCPU-minutes.", "Of these, the runs added for the analysis of the Fermi level (methods run: r²SCAN+rVV10) used 21 vCPU-minutes.", "A calculation may also rest on runs that weren't added for it."]}}